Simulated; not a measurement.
{"formula": "K2WO3S", "space_group": "C2/m", "property": "phonon spectrum", "method": {"name": "harmonic phonons by finite displacements in r²SCAN", "program": "Our DFT code for the forces and phonopy 4.13 for the interpolation, with our own scripts for the force constants and sums", "known_error": "In our tests of r²SCAN, 11 of 136 crystals with a measured structure had an imaginary mode, and in 7 crystals whose lowest mode was at 20i to 73i cm⁻¹, VASP's lay within 9 cm⁻¹ of it."}, "notes": ["The LO–TO splitting is from Born charges and ε∞ found by perturbation theory in our DFT code with r²SCAN.", "The optical frequencies at Γ are without the shift of the longitudinal modes.", "The zone's boundary is listed only where a wave doubles the cell.", "A negative frequency is an imaginary one.", "Wavevectors q are in the reciprocal axes of the conventional cell.", "The values leave out spin–orbit coupling.", "The remaining notes are on the crystal's structure and ground state.", "In a wide-gap oxide of Ti, V, Nb, Ta, Mo or W, the gap in r²SCAN is typically 0 to 15% below the measured edge of absorption, by our tests."], "caution": "Some of these results are doubtful; see the notes after them.", "structure": {"cell": {"a": 12.967, "b": 6.164, "c": 7.638, "beta": 109.44}, "sites": [["K", "4i", 0.0091, 0, 0.2977], ["K", "4i", 0.328, 0, 0.7652], ["W", "4i", 0.3492, 0, 0.2888], ["O", "4i", 0.4494, 0, 0.1795], ["O", "8j", 0.1347, 0.2656, 0.5706], ["S", "4i", 0.1799, 0, 0.0797]], "relaxed_in": "r²SCAN", "starting_structure": "a calculated one from the Materials Cloud three-dimensional crystals database, as copied in the data set Massive Atomic Diversity"}, "values": {"has_imaginary_modes": null, "highest_frequency_cm-1": 943, "optical_frequencies_at_gamma_cm-1": [44, 56, 59, 60, 67, 83, 85, 85, 92, 95, 98, 104, 119, 121, 126, 133, 139, 144, 150, 152, 170, 239, 240, 241, 243, 297, 317, 319, 320, 332, 333, 459, 463, 841, 842, 859, 871, 925, 929], "highest_longitudinal_frequency_at_gamma_cm-1": 943, "frequencies_at_zone_boundary_cm-1": {"q = (1, 0, 0)": [-8, 32, 50, 51, 55, 70, 77, 80, 81, 83, 86, 93, 100, 100, 101, 111, 117, 119, 134, 137, 137, 154, 155, 174, 232, 240, 245, 246, 311, 317, 324, 325, 330, 332, 455, 484, 833, 850, 866, 874, 929, 940], "q = (0, 0, 1/2)": [22, 33, 37, 45, 54, 62, 64, 69, 86, 90, 93, 95, 100, 105, 110, 122, 122, 126, 133, 140, 141, 144, 150, 166, 233, 240, 246, 252, 302, 318, 318, 324, 332, 333, 462, 474, 841, 842, 862, 886, 930, 936], "q = (1, 0, 1/2)": [27, 35, 47, 53, 54, 66, 69, 71, 78, 81, 84, 96, 104, 108, 109, 110, 112, 127, 134, 136, 143, 148, 158, 176, 238, 240, 242, 246, 307, 314, 322, 323, 327, 332, 466, 466, 833, 850, 854, 891, 931, 933], "q = (1/2, 1/2, 0)": [33, 46, 50, 58, 60, 72, 78, 79, 86, 90, 94, 94, 100, 106, 108, 116, 120, 125, 131, 135, 146, 147, 151, 174, 240, 240, 249, 249, 294, 314, 317, 320, 328, 330, 462, 466, 854, 859, 861, 886, 927, 928], "q = (1/2, 1/2, 1/2)": [45, 53, 56, 56, 64, 64, 82, 86, 87, 90, 92, 100, 103, 109, 109, 119, 119, 123, 124, 134, 144, 145, 156, 169, 238, 238, 249, 251, 295, 313, 321, 323, 328, 329, 456, 469, 846, 860, 870, 886, 926, 927]}, "dispersion_cm-1": {"(ζ, 0, 0)": {"ζ = 0": [0, 0, 0, 44, 56, 59, 60, 67, 84, 85, 86, 92, 95, 98, 104, 121, 124, 126, 139, 140, 143, 150, 167, 170, 239, 240, 241, 243, 308, 317, 319, 320, 332, 333, 463, 484, 841, 842, 863, 871, 929, 942], "ζ = 1/2*": [-14, 30, 40, 45, 52, 58, 74, 75, 82, 84, 88, 93, 95, 99, 104, 112, 119, 123, 136, 138, 146, 151, 161, 172, 234, 240, 244, 245, 312, 313, 323, 323, 329, 334, 459, 484, 836, 847, 865, 872, 928, 942], "ζ = 1": [-8, 32, 50, 51, 55, 70, 77, 80, 81, 83, 86, 93, 100, 100, 101, 111, 117, 119, 134, 137, 137, 154, 155, 174, 232, 240, 245, 246, 311, 317, 324, 325, 330, 332, 455, 484, 833, 850, 866, 874, 929, 940]}, "(0, ζ, 0)": {"ζ = 0": [0, 0, 0, 44, 56, 59, 62, 67, 83, 85, 85, 95, 98, 103, 104, 119, 121, 133, 135, 143, 150, 152, 166, 170, 239, 240, 243, 246, 297, 319, 319, 320, 332, 333, 459, 463, 842, 859, 871, 887, 925, 929], "ζ = 1/2*": [30, 40, 54, 61, 64, 69, 76, 81, 84, 86, 94, 97, 105, 107, 109, 119, 119, 122, 128, 138, 146, 148, 150, 175, 240, 240, 248, 249, 294, 316, 317, 319, 327, 332, 456, 469, 852, 861, 863, 888, 925, 929], "ζ = 1": [-8, 32, 50, 51, 55, 70, 77, 80, 81, 83, 86, 93, 100, 100, 101, 111, 117, 119, 134, 137, 137, 154, 155, 174, 232, 240, 245, 246, 311, 317, 324, 325, 330, 332, 455, 484, 833, 850, 866, 874, 929, 940]}, "(0, 0, ζ)": {"ζ = 0": [0, 0, 0, 44, 56, 59, 60, 67, 85, 85, 92, 95, 98, 98, 104, 119, 121, 126, 135, 139, 143, 150, 170, 170, 239, 241, 243, 244, 303, 317, 319, 320, 333, 336, 463, 473, 841, 842, 871, 877, 929, 937], "ζ = 1/4*": [10, 20, 38, 41, 55, 55, 65, 69, 86, 89, 90, 97, 97, 99, 107, 119, 122, 127, 134, 140, 144, 146, 161, 168, 235, 241, 244, 249, 302, 317, 319, 322, 332, 334, 462, 474, 841, 842, 865, 883, 929, 936], "ζ = 1/2": [22, 33, 37, 45, 54, 62, 64, 69, 86, 90, 93, 95, 100, 105, 110, 122, 122, 126, 133, 140, 141, 144, 150, 166, 233, 240, 246, 252, 302, 318, 318, 324, 332, 333, 462, 474, 841, 842, 862, 886, 930, 936]}}, "density_of_states": {"bin_width_cm-1": 50, "percent_of_modes": [6, 24, 22, 6, 9, 2, 13, 0, 0, 5, 0, 0, 0, 0, 0, 0, 3, 7, 5], "percent_imaginary": 0.1}, "mean_frequency_cm-1": null, "zero_point_energy_meV_per_atom": null, "vibrational_entropy_J_per_K_mol_atoms": null, "isochoric_heat_capacity_J_per_K_mol_atoms": null}, "ground_state": {"method": "r²SCAN", "program": "our DFT code", "energy_above_hull_meV_per_atom": 0, "magnetic_order": "none"}, "notes_on_the_results": {"notes": ["The force constants are from frozen waves at 6 distinct wavevectors, on a superlattice that is at least 12 Å across. One more wave was calculated, where the interpolation was imaginary.", "It isn't settled whether any mode is imaginary. The lowest calculated mode is 8i cm⁻¹ at the zone-boundary point q = (1, 0, 0). That mode's stiffness is within the calculation's noise of zero. It has 40% of its kinetic energy on O, 25% on K, 22% on W and 13% on S, and moves the atoms mostly along b. O moves furthest.", "The sums over the modes don't count as values, since they need every mode to be real, which is in doubt. With every imaginary mode taken as a real one of the same size, the sums over the zone give a mean frequency of 274 cm⁻¹, a zero-point energy of 50.9 meV per atom, and at 298 K an entropy of 31.6 and a heat capacity of 20.7 J/(K·mol of atoms). The lowest gap in the spectrum runs from 176 to 232 cm⁻¹.", "The dispersion's lines are in the reciprocal axes of the conventional cell, and run from Γ up to the wave that doubles the primitive cell. A point with * is interpolated, which is least sure for the lowest branches, and can make a real mode imaginary. At ζ = 0 the longitudinal modes have their shift for that direction. A mode with * that lies below the lowest calculated one may be the interpolation's own error. Here the interpolation may well make the lowest modes too soft."]}, "run_times": {"this_property": ["Our DFT code, r²SCAN single point, 28 runs (14 atoms): from 17 s (48 k-points) to 24 s (45 k-points) on 4 vCPUs (AMD EPYC), summing to 10 min.", "Our DFT code, r²SCAN single point, 107 runs: from 10 s (28 atoms, 24 k-points) to 24 s (42 atoms, 15 k-points) on 16 vCPUs (AMD EPYC), summing to 27 min.", "Our DFT code, r²SCAN DFPT permittivity and Born charges with their ground state (14 atoms, 36 k-points, further k-points of its own for the field's response): 13 s on 16 vCPUs (AMD EPYC).", "phonopy, phonon spectrum and thermal properties from given force constants (14 atoms): 6 s on 4 vCPUs (AMD EPYC).", "phonopy, phonon density of states from given force constants (14 atoms): 4 s on 4 vCPUs (AMD EPYC).", "phonopy, phonon dispersion from given force constants (14 atoms): 2 s on 4 vCPUs (AMD EPYC).", "Together these used 8.0 vCPU-hours."]}}